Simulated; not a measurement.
{"formula": "Nb5Te", "space_group": "Cmmm", "property": "plasma frequency and Fermi velocity", "method": {"name": "r²SCAN", "program": "The DFT code and BoltzTraP2 26.3.1", "known_error": "In our tests on 28 metals, its plasma frequencies missed the measured ones by 13% in the median and were mostly too high, most of all in the magnets Fe and FeSn, at 1.7 and 2.6 times the measured."}, "notes": ["BoltzTraP2 interpolated the bands from 774 irreducible k-points. The sums over the Fermi surface are at 300 K, without spin–orbit coupling. The plasma frequency is Drude's, unscreened. All electrons are taken to have one mean free path λ, which isn't calculated. Correlations that make electrons heavier are left out."], "values": {"plasma_frequency_eV": 3.86, "rms_fermi_velocity_1e5_m_per_s": 4.08, "resistivity_times_mean_free_path_1e-16_ohm_m2": 14.4, "lowest_plasma_frequency_eV": 3.62, "highest_plasma_frequency_eV": 4.16, "resistivity_times_mean_free_path_along_best_axis_1e-16_ohm_m2": 12.9, "resistivity_times_mean_free_path_along_worst_axis_1e-16_ohm_m2": 16.7}, "structure": {"cell": {"a": 4.589, "b": 13.768, "c": 3.513}, "sites": [["Nb", "2a", 0, 0, 0], ["Nb", "4i", 0, 0.3278, 0], ["Nb", "4j", 0, 0.1638, 0.5], ["Te", "2c", 0.5, 0, 0.5]], "relaxed_in": "r²SCAN", "starting_structure": "a calculated one from the Alexandria database"}, "ground_state": {"method": "r²SCAN", "program": "dft", "energy_above_hull_meV_per_atom": 75, "magnetic_order": "none"}, "notes_on_the_results": {"notes": ["The plasma frequency is 4.16 eV along c, 3.77 along b and 3.62 along a, with a root mean square of 3.86. On their own k-mesh, these sums have 0.63 states per eV and atom at the Fermi level.", "The resistivity times λ is 12.9 × 10⁻¹⁶ Ω m² along c, 14.0 along b and 16.7 along a, with a harmonic mean of 14.4."]}, "run_times": {"this_property": ["r²SCAN single point with band energies (6 atoms, 384 k-points, bands at 126 k-points): 15 s on 4 vCPUs (AMD EPYC).", "r²SCAN single point with band energies, 4 runs (6 atoms, 384 k-points): from 8 s (bands at 320 k-points) to 12 s (bands at 774 k-points) on 16 vCPUs (AMD EPYC), summing to 38 s.", "BoltzTraP2, band interpolation and Boltzmann transport, 3 runs (6 atoms): from 4 s (5 bands, 126 irreducible k-points) to 6 s (6 bands, 774 irreducible k-points) on 4 vCPUs (Intel Xeon), summing to 15 s.", "Together these used 12 vCPU-minutes."]}}